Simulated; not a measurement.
{"fragment": "OH", "formula": "HO", "covered_by": "(EtCp)*, 3 in the cell, or 1.6 a nm²", "abbreviations": {"EtCp": "ethylcyclopentadienyl, C7H9"}, "face": "Ir(211)", "about": "Part of a network of reactions for the thermal atomic layer deposition of Ir on itself. The slab was cut from the crystal at rev-vdW-DF2's lattice (a = 3.859 Å), and is 8.5 Å thick, with its lowest 50% of atoms held. It has (111) terraces three atoms wide, between (100) steps. In rev-vdW-DF2's tests of this slab with Cl, CO and an adatom, a finer k-mesh than the energies' moved an energy of adsorption by up to 0.008 eV (0.4%), a wider cell (where the site was the same) by 0.009 eV (0.5%), and more held layers by 0.02 eV (1.2%), where the percentages are of those energies' mean size.", "method": "Plane-wave PAW DFT in our DFT code. rev-vdW-DF2 made the structures and vibrations, from starts that learned potentials proposed, and r²SCAN+rVV10, optB88-vdW and RPBE are single points on those structures. optB88-vdW is close kin to rev-vdW-DF2, so their agreement shows little. RPBE has no dispersion, so it binds large fragments too weakly, to the slab and to each other. A star marks what is adsorbed. Energies are electronic, with no zero-point energy unless they say so. PET-MAD ran with D3 dispersion. The slab is Ir120, with its lowest 60 atoms held, in a cell of 1.82 nm² by 25 Å, with a dipole correction. Its k-mesh is 2×2 shifted for structures and 2×2 shifted for energies, which are extrapolated from a Gaussian smearing of 0.2 eV. Each energy had a search for lower electronic states. rev-vdW-DF2's also tested for a magnet, and the other methods have spin only where it found one. In a bond or a structure the slab's atoms are marked (s) and the layer's (l), and z is from the slab's highest atom under the layer alone. Atoms count as bonded within 1.22 times the sum of their covalent radii plus 0.1 Å, and hollows of different stacking aren't told apart. Wavenumbers are with the slab held still, so by the reduced mass the stretch of a bond to one of its atoms is too low, by up to about half where that atom is much the lighter. The layer is held still too, so the stretch of a heavy atom's bond to one of its light atoms can be several times too low. The layer's copies are spectators, and whatever the equation names is added to them. Every structure has that same count, which stay whole on the slab but are arranged anew, and its energy is taken against the layer alone, as its own search arranged it, which needn't be the lowest way. What is added can squeeze the spectators into the rest of a small cell, which can cost more than on a wide face at this coverage. Only a metal atom that is added, bare or in a complex, may bond to spectators, and not if one of its ligands is their like. Any other bond to one counts as another species, and so as another step. Whether such a layer would form, or last at a process's temperature, isn't tested here.", "the_layer_alone_in_rev-vdW-DF2": {"copies_by_their_bonds": {"C to 1 Ir (×5)": 2, "C to 1 Ir (×4)": 1}}, "known_errors": ["Against 9 binding energies of H, O and small molecules on Ru, Rh and Ir, derived from measurements, the mean absolute error was 0.33 eV (29% of the mean size) in rev-vdW-DF2, 0.49 (43%) in r²SCAN+rVV10, 0.33 (29%) in optB88-vdW and 0.29 (25%) in RPBE. In rev-vdW-DF2, all of them were too strong. RPBE's error is mostly that of NH₃ and two alkanes, which it binds too weakly or not at all. In rev-vdW-DF2, 7 differences between them of over 0.2 eV (0.61 on average) were 25% off, and 100% had the right sign. So rev-vdW-DF2 missed our pass mark (0.2 eV and 25%, with differences under 50% off and 85% right in sign). Trends between faces are barely tested. No measured case had a halogen, a precursor or a large ligand, or was on Mo or a compound.", "That check is of clean faces. Among spectators only two values were checked, water's binding among O on Ru and CO's barrier to burning among O on Rh (with 0.44 of a layer, against the measured 0.5), and the mean absolute error was 0.18 eV (20% of the mean size) in rev-vdW-DF2, 0.33 (37%) in r²SCAN+rVV10, 0.18 (21%) in optB88-vdW and 0.27 (30%) in RPBE. These are too few for a pass.", "A lower arrangement may exist. A fragment that is no step's reactant has seldom had such a start.", "Of 161 random states and tops on covered faces, a search twice as long from another seed found one lower by over 0.1 eV for 29 (18%), by 1.12 eV at most, and only a higher one for 25. It found one for 1 of the 2 that had none.", "In 14 random cases with no spin in the narrower cells, VASP's r²SCAN+rVV10 gave the saddles' heights over their two ends within 0.008 eV of this program's on average (1.0% of their mean size), and 0.04 eV at worst."], "search": "The learned potential PET-MAD relaxed 66 starts, and then 32 changes to the lowest. Some were set aside, as it bonded to a spectator (5 starts); a spectator broke up (4 starts). Another learned potential relaxed the lowest again. DFT relaxed 4 of the proposed structures.", "reaction": "H2O(g) → OH* + 0.5 H2(g)", "its_energy_eV": {"covered": {"rev-vdW-DF2": -0.61, "r²SCAN+rVV10": -0.75, "optB88-vdW": -0.64, "RPBE": -0.2, "range": "0.55 eV, 100% of their mean size (0.14 eV without RPBE)", "signs": "agree"}, "clean": {"rev-vdW-DF2": -0.68, "r²SCAN+rVV10": -0.83, "optB88-vdW": -0.71, "RPBE": -0.3}}, "rise_from_the_clean_face_eV": {"rev-vdW-DF2": 0.07, "r²SCAN+rVV10": 0.08, "optB88-vdW": 0.07, "RPBE": 0.1, "range": "0.03 eV, of values near zero (0.01 eV without RPBE)", "signs": "agree"}, "in_rev-vdW-DF2": {"bonded": "O to 2 Ir", "bonded_on_the_clean_face": "O to 2 Ir", "bonds_to_the_slab_Å": {"O1–Ir(s)": [2.12, 2.13]}, "own_bonds_Å": {"O1–H2": 0.98}, "bader_charge_e": -0.44, "bader_charges_e": {"O1": -0.99, "H2": 0.55}, "work_function_eV": {"the_layer_alone": 4.12, "with_it": 4.09}, "wavenumbers_cm-1": "90 266 417 717 761 3589", "to_the_nearest_spectators_Å": ["O1–H(l) 2.89", "H2–H(l) 3.54", "O1–H(l) 3.86"], "structure_Å": "O1 0.00 0.00 1.51; H2 0.94 0.19 1.68; Ir(s) -0.10 -1.41 -0.08; Ir(s) -0.64 1.28 -0.06; H(l) -2.27 -1.39 2.63; H(l) 2.65 3.28 1.87; H(l) -1.01 -3.66 2.22"}, "notes": ["Some of the clean face's values are from a cell of another width."], "run_times": ["a search for a fragment's layers with the learned potential PET-MAD (280 atoms): 9,107 s on 16 vCPUs (Intel Xeon).", "anneals by molecular dynamics, and relaxations with a learned potential, and not DFT (168 atoms): 125 s on one shared H100.", "relaxations with a learned potential, and not DFT, 2 runs (168 to 170 atoms): 2 s each on one shared H100.", "rev-vdW-DF2 relaxation of a slab in our DFT code, 8 runs (168 to 170 atoms): 366 to 1,137 s each on 16 vCPUs (AMD EPYC, Intel Xeon).", "rev-vdW-DF2 single point on a slab in our DFT code, with a search for lower electronic states, 4 runs (168 to 170 atoms): 85 to 708 s each on 16 vCPUs (AMD EPYC, Intel Xeon).", "a search for a fragment's poses with the learned potential PET-MAD (122 atoms): 165 s on 16 vCPUs (Intel Xeon).", "a search for a fragment's poses among spectators with the learned potential PET-MAD (170 atoms): 595 s on 16 vCPUs (Intel Xeon).", "r²SCAN+rVV10 single point on a slab in our DFT code, with a search for lower electronic states, 2 runs (168 to 170 atoms): 277 to 577 s each on 16 vCPUs (AMD EPYC, Intel Xeon).", "optB88-vdW single point on a slab in our DFT code, with a search for lower electronic states, 2 runs (168 to 170 atoms): 138 to 319 s each on 16 vCPUs (AMD EPYC, Intel Xeon).", "RPBE single point on a slab in our DFT code, with a search for lower electronic states, 2 runs (168 to 170 atoms): 91 to 207 s each on 16 vCPUs (Intel Xeon).", "rev-vdW-DF2 force constants of an adsorbate by finite differences in our DFT code (170 atoms): 481 s on 16 vCPUs (AMD EPYC)."]}